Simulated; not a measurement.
{"formula": "Sr2ZrVO6", "space_group": "P2_1/c", "property": "effective masses", "method": {"name": "r²SCAN+U without spin–orbit coupling or phonons, as the bare bands' conductivity masses, averaged over each edge's carriers at 300 K", "program": "The DFT code and BoltzTraP2 26.3.1"}, "notes": ["A carrier's mass is the harmonic mean over directions.", "The distance to the next band is the least at one k-point, among the states within 0.1 eV of the edge.", "A density-of-states mass is that of one band with both spins which would hold as many carriers.", "The moments are held in their order, which a real crystal may have lost at 300 K. Another order, even of nearly the same energy, can halve or double a heavy mass.", "These masses can depend strongly on the U, and with the same U two codes differed by a quarter in one of our tests. Real carriers in such a crystal may hop as small polarons, which are left out.", "Coordinates of k are in the reciprocal axes of the conventional cell.", "The remaining notes are on the crystal's structure and ground state.", "r²SCAN+U can choose the wrong magnetic order, or give one to a crystal that really has none.", "A U can give moments to a compound with one d electron that really has none, as it does the metal SrVO₃, and VO₂, whose ions really pair."], "caution": "Some of these results are doubtful; see the notes after them.", "structure": {"cell": {"a": 5.639, "b": 5.61, "c": 9.804, "beta": 125.07}, "sites": [["Sr", "4e", 0.2483, 0.0119, 0.7497], ["Zr", "2a", 0, 0, 0], ["V", "2d", 0.5, 0, 0.5], ["O", "4e", 0.211, 0.2221, 0.4759], ["O", "4e", 0.2631, 0.7429, 0.4775], ["O", "4e", 0.3015, 0.0043, 0.2564]], "relaxed_in": "r²SCAN+U (U = 1 eV on V)", "starting_structure": "a calculated one from the Alexandria database"}, "values": {"electron_mass_mₑ": 1.0, "electron_masses_by_direction_mₑ": {"along b": 0.64, "along a": 0.73, "normal to the ab plane": 44}, "electron_density_of_states_mass_mₑ": 1.6, "effective_density_of_conduction_states_at_300_K_per_cm3": 5e+19, "conduction_bottom_at": "Γ", "distance_to_the_next_conduction_band_of_its_spin_eV": 0.0, "distance_to_the_conduction_bottom_of_the_other_spin_eV": 0.62, "hole_mass_mₑ": 6.0, "hole_masses_by_direction_mₑ": {"at 2° from the normal to the ab plane": 3.5, "along b": 8.5, "at 2° from a": 11}, "hole_density_of_states_mass_mₑ": 8.5, "effective_density_of_valence_states_at_300_K_per_cm3": 6.2e+20, "valence_top_at": "zone-boundary point k = (0.5, 0, 0)", "distance_to_the_next_valence_band_of_its_spin_eV": 0.0, "distance_to_the_valence_top_of_the_other_spin_eV": 1.4}, "ground_state": {"method": "r²SCAN+U", "program": "dft", "energy_above_hull_meV_per_atom": 21, "magnetic_order": "ferromagnetic"}, "notes_on_the_results": {"notes": ["HSE06 puts the valence top near k = (0.03, 0, 0.4), so the holes' masses may differ from these.", "The gap of these bands, 0.77 eV, is well under HSE06's, 2.28, but HSE06 can overstate the gaps of such compounds, so either may be the nearer."], "on_the_method": {"known_error": "We have no test on magnets or on bands as narrow as its holes', whose masses depend strongly on the functional and the U, and whose real carriers often hop as small polarons."}}, "run_times": {"this_property": ["r²SCAN+U single point with band energies, 7 runs (20 atoms, 192 k-points, spin-polarised): from 16 s (bands at 1 k-point) to 78 s (bands at 320 k-points) on 16 vCPUs (AMD EPYC), summing to 4.9 min.", "BoltzTraP2, band interpolation and Boltzmann transport (20 atoms, 5 bands, 610 irreducible k-points): 27 s on 4 vCPUs (Intel Xeon).", "Together these used 80 vCPU-minutes."]}}